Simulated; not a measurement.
{"formula": "Y6GaS4", "space_group": "Cmcm", "property": "plasma frequency and Fermi velocity", "method": {"name": "r²SCAN", "program": "The DFT code and BoltzTraP2 26.3.1", "known_error": "In our tests on 28 metals, its plasma frequencies missed the measured ones by 13% in the median and were mostly too high, most of all in the magnets Fe and FeSn, at 1.7 and 2.6 times the measured."}, "notes": ["BoltzTraP2 interpolated the bands from 1460 irreducible k-points. The sums over the Fermi surface are at 300 K, without spin–orbit coupling. The plasma frequency is Drude's, unscreened. All electrons are taken to have one mean free path λ, which isn't calculated. Correlations that make electrons heavier are left out."], "structure": {"cell": {"a": 3.906, "b": 12.965, "c": 19.953}, "sites": [["Y", "4a", 0, 0, 0], ["Y", "4c", 0, 0.1642, 0.25], ["Y", "8f", 0, 0.2725, 0.5854], ["Y", "8f", 0, 0.454, 0.1632], ["Ga", "4c", 0, 0.8348, 0.25], ["S", "8f", 0, 0.0906, 0.1229], ["S", "8f", 0, 0.3619, 0.0399]], "relaxed_in": "r²SCAN", "starting_structure": "a calculated one from the Alexandria database"}, "values": {"plasma_frequency_eV": 2.41, "rms_fermi_velocity_1e5_m_per_s": 3.25, "resistivity_times_mean_free_path_1e-16_ohm_m2": 30.4, "lowest_plasma_frequency_eV": 1.88, "highest_plasma_frequency_eV": 2.72, "resistivity_times_mean_free_path_along_best_axis_1e-16_ohm_m2": 26.5, "resistivity_times_mean_free_path_along_worst_axis_1e-16_ohm_m2": 39.2}, "ground_state": {"method": "r²SCAN", "program": "dft", "energy_above_hull_meV_per_atom": 0, "magnetic_order": "none"}, "notes_on_the_results": {"notes": ["The plasma frequency is 2.72 eV along a, 2.55 along b and 1.88 along c, with a root mean square of 2.41. On their own k-mesh, these sums have 0.48 states per eV and atom at the Fermi level.", "The resistivity times λ is 26.5 × 10⁻¹⁶ Ω m² along a, 28.3 along b and 39.2 along c, with a harmonic mean of 30.4."]}, "run_times": {"this_property": ["r²SCAN single point with band energies, 10 runs (22 atoms, 80 k-points): from 20 s (bands at 44 k-points) to 79 s (bands at 730 k-points) on 16 vCPUs (AMD EPYC), summing to 8.8 min.", "BoltzTraP2, band interpolation and Boltzmann transport, 5 runs (22 atoms, 10 bands): from 2 s (44 irreducible k-points) to 12 s (1,460 irreducible k-points) on 4 vCPUs (Intel Xeon), summing to 23 s.", "Together these used 2.4 vCPU-hours."]}}